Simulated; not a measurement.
{"formula": "La4Ni3O8", "space_group": "I4/mmm", "property": "magnetic ordering temperature, exchange couplings and magnons", "method": {"name": "r²SCAN linear response, with a classical Monte Carlo", "program": "The DFT code and UppASD 6.0.2", "known_error": "On insulators it came within a fifth of the measured ordering temperature for 10 of 16 in our first test, but within a quarter for only 3 of 11 in a second, where it gave 0.5 to 5 times the measured one."}, "notes": ["The spins are turned slightly, with all the electrons free to relax, and the energy is mapped on E = −Σ J e·e over pairs of unit vectors, so a positive J favours parallel spins.", "The magnons are from linear spin-wave theory without anisotropy.", "The response is on a k-mesh of 100 points, with 312 empty bands and a smearing of 0.05 eV.", "The response leaves out the U with which the crystal was relaxed.", "The Curie–Weiss temperature is much rougher than an ordering temperature, and can have the wrong sign where couplings compete.", "A coupling's neighbours are the number of such pairs that an atom of its first site has, on average.", "For Cr, Mn, Fe and Ni, r²SCAN's couplings are about 1.1 to 1.7 times too strong (judging by Alaei et al., arXiv:2504.15764). Classical spins order too low, which partly hides that in the temperature.", "An element's sites are numbered as they come in the structure.", "The remaining notes are on the crystal's structure and ground state.", "In our tests on oxides, the gap in r²SCAN with a U missed measured ones by 0.5 eV on average, and was about as often too wide as too narrow.", "r²SCAN+U can choose the wrong magnetic order, or give one to a crystal that really has none."], "caution": "Some of these results are doubtful; see the notes after them.", "structure": {"cell": {"a": 4.026, "c": 25.65}, "sites": [["La", "4e", 0, 0, 0.2993], ["La", "4e", 0, 0, 0.4339], ["Ni", "2a", 0, 0, 0], ["Ni", "4e", 0, 0, 0.1196], ["O", "4c", 0, 0.5, 0], ["O", "4d", 0, 0.5, 0.25], ["O", "8g", 0, 0.5, 0.1252]], "relaxed_in": "r²SCAN+U (U = 2.4 eV on Ni)", "starting_structure": "a measured one from the Crystallography Open Database"}, "values": {"neel_temperature_K": 300, "mean_field_temperature_K": 727, "curie_weiss_temperature_K": 141, "model_keeps_the_order": true, "magnon_bandwidth_meV": 504, "fastest_magnon_speed_km_per_s": 54, "slowest_magnon_speed_km_per_s": 0.93, "mean_spins_with_what_they_induce_μB": {"Ni1": 1.28, "Ni2": 1.12}, "chief_couplings": [{"pair": "Ni1–Ni2", "distance_Å": 3.07, "neighbours": 2, "spins": "parallel", "J_meV": 76.8}, {"pair": "Ni1–Ni2", "distance_Å": 5.06, "neighbours": 8, "spins": "opposed", "J_meV": 2.2}, {"pair": "Ni1–Ni1", "distance_Å": 4.03, "neighbours": 4, "spins": "opposed", "J_meV": -23.4}, {"pair": "Ni2–Ni2", "distance_Å": 4.03, "neighbours": 4, "spins": "opposed", "J_meV": -20.2}, {"pair": "Ni2–Ni2", "distance_Å": 6.13, "neighbours": 1, "spins": "parallel", "J_meV": 11.2}]}, "measured": ["The measured magnetic order is antiferromagnetic, with commensurate spin and charge stripes, at 2.2 K, by muon spin rotation, on a polycrystal (Bernal et al., arXiv:1903.11706, 2019).", "The measured Néel temperature is 105 K, from the heat capacity (quoted by Bernal et al., arXiv:1903.11706, 2019).", "A real order can be non-collinear, or repeat over a longer distance than any of the few arrangements that are calculated."], "ground_state": {"method": "r²SCAN+U", "program": "dft", "energy_above_hull_meV_per_atom": 122, "magnetic_order": "antiferromagnetic"}, "notes_on_the_results": {"notes": ["In this calculation it is an insulator.", "All of one atom's couplings add up to: Ni1 +229, Ni2 +158 meV. In such a sum each counts as positive where it favours this order. The model fades them out between 7 and 14 Å, and each sum is of the faded ones, though the chief couplings are given whole. In the model, parallel spins lie 74 meV per spin above this order, with the structure held.", "In the model this order is stable against every small turn, so no spiral, canting or other order lies lower.", "Its layers or chains are hardly coupled, or their couplings cancel, and a lone layer or chain of such spins never quite orders. So the Monte Carlo's figure is only an estimate: the temperature at which the order spreads across the finite sample that was simulated, or across one of its layers. Whether and where the real crystal orders would depend on its anisotropy and on quantum fluctuations, which are left out.", "With the same couplings, quantum spins that all had one S would have mean-field and Curie–Weiss temperatures (S + 1)/S times as large as these classical ones. But the model's moments differ in size, and if the real spins do too, no such factor holds.", "The remaining notes are on the crystal's structure and ground state.", "The lowest calculated mixture of competing phases rests on the fitted energy of Ni, with which that metal's compounds are usually off by 0.1 eV for each of its atoms, and seldom by over 0.3. Alloys and other metal-rich compounds of Ni are left out in r²SCAN+U, and one of them might lower the mixture."]}, "run_times": {"this_property": ["r²SCAN single point (30 atoms, 48 k-points, spin-polarised, light settings): 28 s on 16 vCPUs (AMD EPYC).", "r²SCAN single point with exchange couplings (30 atoms, 100 k-points, spin-polarised): 42 min on 16 vCPUs (Intel Xeon).", "UppASD, classical Heisenberg Monte Carlo temperature scan with the model's ground state and spin waves (6 spins and 466 couplings per cell, supercells of some thousands of spins): 63 s on 16 vCPUs (AMD EPYC).", "Together these used 12 vCPU-hours."]}}